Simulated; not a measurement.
{"material": "amorphous Zr₀.₉Al₀.₁O₁.₉₅ on Si", "family": "amorphous insulators on silicon, germanium and other cubic channels", "design": {"channel": "Si", "host": "Zr", "guest": "Al", "share": 0.1, "nitrogen": 0}, "what": "one periodic stack of amorphous Zr₀.₉Al₀.₁O₁.₉₅ and Si(001), with two interfaces", "formula": "Al4Zr34O90Si88", "method": "A stack is periodic, with two abrupt interfaces on Si(001), and has no native oxide, interlayer, hydrogen or fixed charge. The insulator has just enough extra anions to take the electrons of the faces' cut bonds. The insulator was melted and quenched between the faces by the learned potential PET-MAD, with every mass set to 25 u, under restraints that keep the channel whole, its back bonds free of anions, the anions apart and the film unpolarised. Then r²SCAN relaxed it for up to about eight steps at one k-point, with the channel's inner planes held, and lined up the two sides by the potentials at their atoms. The insulator's edges are medians over 6 cells of the glass alone, which PET-MAD quenched and r²SCAN relaxed. They are from PBE0 with 1/ε∞ of exact exchange, in one snapshot of PET-MAD's zero-point and 300 K vibrations. The channel's edges are HSE06's at r²SCAN's lattice, with the valence edge raised as spin–orbit coupling raises r²SCAN's. The code is our DFT code, but for the channel's lattice and spin–orbit shift and the glass's ε∞, which are VASP's.", "check_against_measurements": {"summary": "This method failed its check, against internal photoemission from one group on 12 channels and photoemission from seven groups on silicon. Between channels, a change in the insulator's conduction edge over the channel's valence edge was 0.68 eV off (root mean square), where 0.5 was allowed and predicting no change gives 0.70. A change of insulator was 0.69 eV off for electrons, against 0.64, and 0.87 for holes, against 0.92. Without silica, both were about twice as far off as predicting no change. Against internal photoemission, the conduction edges of insulators other than silica lay 0.5 eV too low on silicon, on average, and 0.5 eV too high on germanium. Barriers for holes were 0.7 eV too high on average, and Al₂O₃'s and HfO₂'s on silicon 0.9 to 2.3 eV too high. Nine of the alloy channels weren't compared, SiGe among them. The channel's gap, which the barrier for electrons subtracts, is unchecked, as are the density, the permittivity and the bonds.", "properties": {}}, "caveats": ["The potential feels no long-range field, and it sets where the ions near the interface end up, and so the interface's dipole. Melting eight pairs again in r²SCAN moved their mean barriers by up to 0.7 eV, and the standard errors leave that out.", "A stack has a gap if r²SCAN gives it over 0.3 eV at its one k-point. The others are averaged in, and the mean is unsound if they are the majority.", "By our own rule, a cell is partly crystallised if its cations' strongest Bragg peak is over half a perfect crystal's. Glassy ones have 0.15 to 0.4 of it, and some lie between.", "The hybrid's gaps of these glasses can miss those of real films by about 2 eV either way. Silica's is 9.9 eV against a measured 8.9 (Afanas'ev and Stesmans, 2000)."], "why_null": "On silicon, melts by this potential put the conduction edges of Al₂O₃, AlN and ZrO₂ 0.9 to 1.7 eV below those from internal photoemission, so such melts' barriers are left null where the cations are mostly Al or mostly Zr.", "against_photoemission": "This very pair wasn't compared. In the check's ZrO₂ on Si, the insulator's conduction edge over the channel's valence edge is 0.57 eV below the median of 3 series of measurements (whose values span 1.0 eV), and the barrier for holes is 0.30 eV above the median of 3 series of measurements (whose values span 0.6 eV). This design may miss by another amount.", "this_stack": {"electron_barrier_ev": null, "hole_barrier_ev": null, "r2scan_gap_at_one_k_point_ev": 1.311}, "mean_of_all_stacks": {"electron_barrier_ev": null, "hole_barrier_ev": null, "percent_with_a_gap": 100.0}, "partly_crystallised": false, "strongest_bragg_peak_of_the_cations": 0.5, "mean_atom_of_the_channel_faces": {"bonds_to_insulator_anions": 2.0, "bonds_to_insulator_cations": 0.0, "bonds_along_the_face": 0.0, "share_with_under_four_bonds": 0.0}, "largest_force_left_ev_angstrom": 0.105, "quench_ps": 13.8, "structure_from_learned_potential": {"lattice_angstrom": [[10.88, 0.0, 0.0], [0.0, 10.88, 0.0], [0.0, 0.0, 30.772]], "sites_fractional": [["Si", 0.9718, 0.9777, 0.4404], ["Si", 0.2739, 0.2765, 0.4405], ["Si", 0.9844, 0.4713, 0.4401], ["Si", 0.2771, 0.7709, 0.4418], ["Si", 0.4953, 0.9707, 0.4421], ["Si", 0.7789, 0.2635, 0.4432], ["Si", 0.4853, 0.4811, 0.4529], ["Si", 0.766, 0.7708, 0.4349], ["Si", 0.1284, 0.3729, 0.3953], ["Si", 0.384, 0.1247, 0.4018], ["Si", 0.1275, 0.8757, 0.3998], ["Si", 0.3831, 0.6208, 0.4016], ["Si", 0.6273, 0.376, 0.4041], ["Si", 0.877, 0.1253, 0.3959], ["Si", 0.6265, 0.876, 0.3919], ["Si", 0.8774, 0.6192, 0.398], ["Si", 0.0025, 0.2486, 0.3523], ["Si", 0.2522, 0.0039, 0.3556], ["Si", 0.0029, 0.7488, 0.3546], ["Si", 0.2535, 0.5043, 0.3544], ["Si", 0.5049, 0.2516, 0.3562], ["Si", 0.7512, 0.0046, 0.3515], ["Si", 0.4981, 0.7454, 0.3531], ["Si", 0.7463, 0.4985, 0.3551], ["Si", 0.125, 0.125, 0.3094], ["Si", 0.375, 0.375, 0.3094], ["Si", 0.125, 0.625, 0.3094], ["Si", 0.375, 0.875, 0.3094], ["Si", 0.625, 0.125, 0.3094], ["Si", 0.875, 0.375, 0.3094], ["Si", 0.625, 0.625, 0.3094], ["Si", 0.875, 0.875, 0.3094], ["Si", 0.0, 0.0, 0.2652], ["Si", 0.25, 0.25, 0.2652], ["Si", 0.0, 0.5, 0.2652], ["Si", 0.25, 0.75, 0.2652], ["Si", 0.5, 0.0, 0.2652], ["Si", 0.75, 0.25, 0.2652], ["Si", 0.5, 0.5, 0.2652], ["Si", 0.75, 0.75, 0.2652], ["Si", 0.125, 0.375, 0.221], ["Si", 0.375, 0.125, 0.221], ["Si", 0.125, 0.875, 0.221], ["Si", 0.375, 0.625, 0.221], ["Si", 0.625, 0.375, 0.221], ["Si", 0.875, 0.125, 0.221], ["Si", 0.625, 0.875, 0.221], ["Si", 0.875, 0.625, 0.221], ["Si", 0.0, 0.25, 0.1768], ["Si", 0.25, 0.0, 0.1768], ["Si", 0.0, 0.75, 0.1768], ["Si", 0.25, 0.5, 0.1768], ["Si", 0.5, 0.25, 0.1768], ["Si", 0.75, 0.0, 0.1768], ["Si", 0.5, 0.75, 0.1768], ["Si", 0.75, 0.5, 0.1768], ["Si", 0.125, 0.125, 0.1326], ["Si", 0.375, 0.375, 0.1326], ["Si", 0.125, 0.625, 0.1326], ["Si", 0.375, 0.875, 0.1326], ["Si", 0.625, 0.125, 0.1326], ["Si", 0.875, 0.375, 0.1326], ["Si", 0.625, 0.625, 0.1326], ["Si", 0.875, 0.875, 0.1326], ["Si", 0.0017, 0.9995, 0.0878], ["Si", 0.2543, 0.2467, 0.0852], ["Si", 0.0044, 0.4966, 0.0897], ["Si", 0.2499, 0.7519, 0.0887], ["Si", 0.5004, 0.9985, 0.0849], ["Si", 0.747, 0.2542, 0.0889], ["Si", 0.5013, 0.4991, 0.0863], ["Si", 0.749, 0.7492, 0.0866], ["Si", 0.1306, 0.3797, 0.0432], ["Si", 0.3756, 0.1219, 0.0366], ["Si", 0.1236, 0.8715, 0.0429], ["Si", 0.3781, 0.6318, 0.0441], ["Si", 0.6257, 0.3738, 0.0404], ["Si", 0.8779, 0.1326, 0.047], ["Si", 0.6289, 0.8723, 0.0388], ["Si", 0.8782, 0.6174, 0.0464], ["Si", 0.9847, 0.2726, 0.0019], ["Si", 0.2662, 0.9662, 0.9953], ["Si", 0.0137, 0.7232, 0.0012], ["Si", 0.232, 0.5322, 0.0005], ["Si", 0.5294, 0.2269, 0.9927], ["Si", 0.743, 0.0272, 0.0016], ["Si", 0.4817, 0.7634, 0.9934], ["Si", 0.7803, 0.4775, 0.9993], ["O", 0.6986, 0.391, 0.7224], ["Zr", 0.0432, 0.2184, 0.896], ["O", 0.3288, 0.6078, 0.5539], ["Zr", 0.88, 0.9106, 0.7418], ["Zr", 0.2026, 0.723, 0.8148], ["Al", 0.0697, 0.787, 0.6146], ["Zr", 0.0698, 0.5186, 0.6601], ["O", 0.9648, 0.8848, 0.88], ["O", 0.2753, 0.7374, 0.8801], ["O", 0.1323, 0.1447, 0.5889], ["Zr", 0.0267, 0.1467, 0.6714], ["O", 0.367, 0.1457, 0.5988], ["O", 0.7504, 0.933, 0.8165], ["O", 0.0156, 0.3951, 0.8866], ["O", 0.0256, 0.9489, 0.7014], ["Zr", 0.1589, 0.5572, 0.5339], ["Zr", 0.5405, 0.7377, 0.675], ["Zr", 0.7222, 0.2004, 0.7108], ["O", 0.396, 0.3014, 0.6657], ["O", 0.4287, 0.9651, 0.8879], ["O", 0.8788, 0.3702, 0.9847], ["O", 0.5909, 0.8122, 0.735], ["O", 0.1954, 0.764, 0.7501], ["Zr", 0.7966, 0.6855, 0.6212], ["O", 0.2201, 0.0876, 0.6685], ["O", 0.0291, 0.6758, 0.8293], ["O", 0.2495, 0.9738, 0.5277], ["O", 0.7228, 0.3404, 0.8476], ["O", 0.7277, 0.6453, 0.6811], ["O", 0.1167, 0.7157, 0.6638], ["Zr", 0.5283, 0.251, 0.6088], ["O", 0.5429, 0.4983, 0.8918], ["O", 0.9415, 0.7658, 0.9583], ["Al", 0.8736, 0.878, 0.9275], ["Zr", 0.637, 0.8046, 0.5332], ["O", 0.9022, 0.2373, 0.7101], ["O", 0.11, 0.71, 0.5662], ["O", 0.172, 0.1071, 0.8654], ["O", 0.0568, 0.5262, 0.4814], ["O", 0.6603, 0.8471, 0.6331], ["O", 0.5059, 0.2729, 0.9432], ["Zr", 0.2876, 0.802, 0.549], ["Zr", 0.0362, 0.346, 0.7557], ["O", 0.9996, 0.2244, 0.8095], ["Zr", 0.7339, 0.0168, 0.6159], ["O", 0.1196, 0.4578, 0.801], ["O", 0.4926, 0.1335, 0.7275], ["O", 0.3698, 0.3829, 0.4567], ["Zr", 0.5863, 0.9206, 0.859], ["O", 0.4674, 0.8139, 0.5538], ["Al", 0.2486, 0.0477, 0.6137], ["O", 0.6386, 0.1074, 0.8628], ["O", 0.6339, 0.1205, 0.9856], ["O", 0.4845, 0.3252, 0.8294], ["O", 0.5243, 0.5189, 0.5018], ["O", 0.2089, 0.2282, 0.4849], ["O", 0.887, 0.141, 0.8843], ["O", 0.3878, 0.8696, 0.4532], ["O", 0.0054, 0.0376, 0.4874], ["Zr", 0.1399, 0.083, 0.7991], ["O", 0.2738, 0.2258, 0.7902], ["O", 0.654, 0.5644, 0.7816], ["O", 0.6803, 0.658, 0.5701], ["Zr", 0.2424, 0.3154, 0.6099], ["O", 0.7576, 0.0121, 0.7134], ["O", 0.4563, 0.6271, 0.7218], ["O", 0.0517, 0.2144, 0.9596], ["Zr", 0.5039, 0.5274, 0.5705], ["O", 0.8844, 0.3666, 0.4559], ["Zr", 0.2009, 0.8679, 0.7], ["Zr", 0.3696, 0.5749, 0.9021], ["Zr", 0.5793, 0.2882, 0.8826], ["Zr", 0.8128, 0.1209, 0.8273], ["O", 0.2817, 0.0088, 0.7468], ["O", 0.5693, 0.9896, 0.4885], ["O", 0.0847, 0.3194, 0.6532], ["O", 0.2294, 0.7266, 0.4897], ["O", 0.3051, 0.5031, 0.9555], ["O", 0.2024, 0.99, 0.948], ["Zr", 0.9584, 0.4989, 0.8403], ["Zr", 0.4669, 0.9607, 0.7414], ["O", 0.8561, 0.735, 0.7638], ["O", 0.5713, 0.7239, 0.85], ["O", 0.8687, 0.8723, 0.4508], ["O", 0.628, 0.1347, 0.5704], ["O", 0.6196, 0.4026, 0.5958], ["O", 0.1147, 0.18, 0.7344], ["Zr", 0.3837, 0.4783, 0.6922], ["O", 0.1408, 0.405, 0.5661], ["O", 0.3966, 0.3744, 0.5785], ["O", 0.7087, 0.2002, 0.777], ["O", 0.7382, 0.5446, 0.9545], ["O", 0.5165, 0.7017, 0.9454], ["O", 0.1224, 0.6276, 0.9856], ["O", 0.685, 0.7333, 0.4771], ["O", 0.8919, 0.0869, 0.6313], ["Zr", 0.3121, 0.2055, 0.7227], ["O", 0.2944, 0.4548, 0.8648], ["O", 0.4812, 0.8934, 0.8021], ["O", 0.3577, 0.6148, 0.8018], ["O", 0.7365, 0.8253, 0.8971], ["O", 0.2495, 0.491, 0.6447], ["O", 0.7359, 0.1902, 0.4861], ["O", 0.9606, 0.998, 0.7907], ["Zr", 0.665, 0.6346, 0.9053], ["O", 0.8748, 0.4397, 0.785], ["Zr", 0.5214, 0.6967, 0.7858], ["Zr", 0.6288, 0.3729, 0.7875], ["Zr", 0.314, 0.4076, 0.802], ["O", 0.9128, 0.8244, 0.6142], ["O", 0.4511, 0.388, 0.7514], ["Zr", 0.7999, 0.5601, 0.7365], ["O", 0.7436, 0.9517, 0.5483], ["O", 0.3742, 0.8651, 0.9819], ["O", 0.2298, 0.3979, 0.7279], ["O", 0.195, 0.9066, 0.824], ["O", 0.4815, 0.595, 0.6377], ["O", 0.8173, 0.6161, 0.8618], ["O", 0.9728, 0.4994, 0.7144], ["Al", 0.6722, 0.0809, 0.5191], ["Zr", 0.1363, 0.1073, 0.5235], ["O", 0.3958, 0.8669, 0.686], ["Zr", 0.8684, 0.7891, 0.8396], ["Zr", 0.255, 0.9333, 0.8891], ["O", 0.9362, 0.5656, 0.6207], ["O", 0.8203, 0.9935, 0.9591], ["O", 0.2041, 0.8908, 0.6107], ["O", 0.6426, 0.1541, 0.652]]}, "structure_after_r2scan": {"lattice_angstrom": [[10.88, 0.0, 0.0], [0.0, 10.88, 0.0], [0.0, 0.0, 30.772]], "sites_fractional": [["Si", 0.9682, 0.976, 0.4409], ["Si", 0.2726, 0.2744, 0.4412], ["Si", 0.9808, 0.4707, 0.4405], ["Si", 0.2717, 0.7747, 0.4423], ["Si", 0.4897, 0.9709, 0.4417], ["Si", 0.7762, 0.2646, 0.4442], ["Si", 0.4798, 0.4807, 0.453], ["Si", 0.7639, 0.7709, 0.4354], ["Si", 0.1264, 0.372, 0.3966], ["Si", 0.3824, 0.1257, 0.4015], ["Si", 0.1239, 0.8768, 0.3999], ["Si", 0.3787, 0.6222, 0.4032], ["Si", 0.6246, 0.3769, 0.4051], ["Si", 0.8741, 0.1254, 0.3973], ["Si", 0.6238, 0.8754, 0.3925], ["Si", 0.8752, 0.6194, 0.3987], ["Si", 0.0013, 0.2474, 0.3528], ["Si", 0.2511, 0.0032, 0.3554], ["Si", 0.001, 0.7479, 0.3546], ["Si", 0.2521, 0.5031, 0.3547], ["Si", 0.5047, 0.2522, 0.356], ["Si", 0.7501, 0.0038, 0.3519], ["Si", 0.4963, 0.7442, 0.3534], ["Si", 0.7454, 0.498, 0.3552], ["Si", 0.125, 0.125, 0.3094], ["Si", 0.375, 0.375, 0.3094], ["Si", 0.125, 0.625, 0.3094], ["Si", 0.375, 0.875, 0.3094], ["Si", 0.625, 0.125, 0.3094], ["Si", 0.875, 0.375, 0.3094], ["Si", 0.625, 0.625, 0.3094], ["Si", 0.875, 0.875, 0.3094], ["Si", 0.0, 0.0, 0.2652], ["Si", 0.25, 0.25, 0.2652], ["Si", 0.0, 0.5, 0.2652], ["Si", 0.25, 0.75, 0.2652], ["Si", 0.5, 0.0, 0.2652], ["Si", 0.75, 0.25, 0.2652], ["Si", 0.5, 0.5, 0.2652], ["Si", 0.75, 0.75, 0.2652], ["Si", 0.125, 0.375, 0.221], ["Si", 0.375, 0.125, 0.221], ["Si", 0.125, 0.875, 0.221], ["Si", 0.375, 0.625, 0.221], ["Si", 0.625, 0.375, 0.221], ["Si", 0.875, 0.125, 0.221], ["Si", 0.625, 0.875, 0.221], ["Si", 0.875, 0.625, 0.221], ["Si", 0.0, 0.25, 0.1768], ["Si", 0.25, 0.0, 0.1768], ["Si", 0.0, 0.75, 0.1768], ["Si", 0.25, 0.5, 0.1768], ["Si", 0.5, 0.25, 0.1768], ["Si", 0.75, 0.0, 0.1768], ["Si", 0.5, 0.75, 0.1768], ["Si", 0.75, 0.5, 0.1768], ["Si", 0.125, 0.125, 0.1326], ["Si", 0.375, 0.375, 0.1326], ["Si", 0.125, 0.625, 0.1326], ["Si", 0.375, 0.875, 0.1326], ["Si", 0.625, 0.125, 0.1326], ["Si", 0.875, 0.375, 0.1326], ["Si", 0.625, 0.625, 0.1326], ["Si", 0.875, 0.875, 0.1326], ["Si", 0.0001, 0.0011, 0.0883], ["Si", 0.2521, 0.2481, 0.0856], ["Si", 0.0034, 0.497, 0.0896], ["Si", 0.249, 0.7522, 0.0889], ["Si", 0.4989, 0.9984, 0.0853], ["Si", 0.7462, 0.2551, 0.0889], ["Si", 0.5, 0.4998, 0.0869], ["Si", 0.7474, 0.7504, 0.0872], ["Si", 0.129, 0.3795, 0.0425], ["Si", 0.3714, 0.1214, 0.0377], ["Si", 0.1198, 0.8721, 0.0439], ["Si", 0.3766, 0.6304, 0.0443], ["Si", 0.6222, 0.3751, 0.0408], ["Si", 0.8763, 0.1327, 0.047], ["Si", 0.6264, 0.8722, 0.0391], ["Si", 0.874, 0.618, 0.0472], ["Si", 0.9798, 0.2745, 0.0022], ["Si", 0.2625, 0.9655, 0.9971], ["Si", 0.0091, 0.7246, 0.003], ["Si", 0.2285, 0.5351, 0.0009], ["Si", 0.5236, 0.2265, 0.9955], ["Si", 0.7385, 0.029, 0.0027], ["Si", 0.478, 0.7635, 0.9945], ["Si", 0.7755, 0.4798, 0.0002], ["O", 0.682, 0.388, 0.7218], ["Zr", 0.0267, 0.2185, 0.8952], ["O", 0.3209, 0.6101, 0.5542], ["Zr", 0.8796, 0.8978, 0.7356], ["Zr", 0.1938, 0.7288, 0.8116], ["Al", 0.0568, 0.7826, 0.6163], ["Zr", 0.0541, 0.5182, 0.6607], ["O", 0.9598, 0.8836, 0.8824], ["O", 0.2599, 0.738, 0.8797], ["O", 0.1057, 0.1471, 0.5934], ["Zr", 0.0178, 0.1464, 0.667], ["O", 0.3473, 0.1563, 0.5966], ["O", 0.7359, 0.9475, 0.8231], ["O", 0.9919, 0.3932, 0.8833], ["O", 0.0199, 0.9504, 0.6953], ["Zr", 0.1514, 0.5538, 0.5346], ["Zr", 0.5301, 0.7375, 0.6753], ["Zr", 0.7145, 0.1965, 0.7096], ["O", 0.3859, 0.3035, 0.6657], ["O", 0.4114, 0.9606, 0.8896], ["O", 0.8746, 0.3732, 0.9857], ["O", 0.5766, 0.811, 0.7359], ["O", 0.19, 0.7654, 0.7472], ["Zr", 0.7832, 0.6812, 0.6201], ["O", 0.2149, 0.094, 0.6652], ["O", 0.0215, 0.6822, 0.8263], ["O", 0.2306, 0.987, 0.5456], ["O", 0.6999, 0.3264, 0.8471], ["O", 0.7157, 0.6431, 0.6805], ["O", 0.0977, 0.7093, 0.6657], ["Zr", 0.5144, 0.2532, 0.6085], ["O", 0.5333, 0.4973, 0.8923], ["O", 0.934, 0.7667, 0.9607], ["Al", 0.8637, 0.8756, 0.9291], ["Zr", 0.6234, 0.8097, 0.5304], ["O", 0.8913, 0.24, 0.7072], ["O", 0.1034, 0.7069, 0.5685], ["O", 0.151, 0.1034, 0.8646], ["O", 0.0507, 0.5283, 0.4825], ["O", 0.6483, 0.8482, 0.6352], ["O", 0.491, 0.2733, 0.9461], ["Zr", 0.2773, 0.8002, 0.5495], ["Zr", 0.018, 0.3367, 0.7549], ["O", 0.978, 0.2063, 0.8052], ["Zr", 0.7156, 0.0157, 0.6156], ["O", 0.1026, 0.4491, 0.8001], ["O", 0.4739, 0.1325, 0.728], ["O", 0.3659, 0.3809, 0.4596], ["Zr", 0.5697, 0.9171, 0.8615], ["O", 0.4552, 0.8192, 0.5545], ["Al", 0.2337, 0.044, 0.6075], ["O", 0.6065, 0.1118, 0.8673], ["O", 0.6302, 0.1233, 0.9868], ["O", 0.4606, 0.3248, 0.8295], ["O", 0.5182, 0.5199, 0.5024], ["O", 0.2102, 0.219, 0.4857], ["O", 0.87, 0.1412, 0.8854], ["O", 0.3804, 0.8741, 0.4569], ["O", 0.0066, 0.034, 0.4887], ["Zr", 0.1223, 0.0759, 0.7977], ["O", 0.2525, 0.2229, 0.7892], ["O", 0.6377, 0.5579, 0.7823], ["O", 0.6637, 0.6638, 0.5698], ["Zr", 0.2313, 0.3155, 0.6111], ["O", 0.7527, 0.0123, 0.7172], ["O", 0.4458, 0.6249, 0.722], ["O", 0.0419, 0.2171, 0.9585], ["Zr", 0.4973, 0.5287, 0.5701], ["O", 0.8827, 0.366, 0.4583], ["Zr", 0.1949, 0.8708, 0.6958], ["Zr", 0.3583, 0.5803, 0.9006], ["Zr", 0.5504, 0.2971, 0.8848], ["Zr", 0.7685, 0.1392, 0.8335], ["O", 0.2663, 0.0063, 0.7447], ["O", 0.5644, 0.9891, 0.4886], ["O", 0.0724, 0.3235, 0.6528], ["O", 0.2185, 0.7365, 0.491], ["O", 0.2976, 0.5094, 0.9545], ["O", 0.1958, 0.9893, 0.95], ["Zr", 0.9468, 0.5069, 0.8382], ["Zr", 0.4517, 0.9601, 0.7424], ["O", 0.836, 0.7292, 0.761], ["O", 0.5556, 0.7226, 0.8515], ["O", 0.8646, 0.8723, 0.4536], ["O", 0.6123, 0.1347, 0.5702], ["O", 0.6108, 0.4024, 0.5961], ["O", 0.0995, 0.1745, 0.7314], ["Zr", 0.3696, 0.4794, 0.6916], ["O", 0.1347, 0.3955, 0.5633], ["O", 0.3865, 0.3808, 0.5803], ["O", 0.6848, 0.1991, 0.7751], ["O", 0.7323, 0.5467, 0.955], ["O", 0.5121, 0.7037, 0.9459], ["O", 0.119, 0.631, 0.9871], ["O", 0.6808, 0.7308, 0.4774], ["O", 0.8703, 0.0878, 0.6326], ["Zr", 0.2959, 0.2028, 0.7206], ["O", 0.2801, 0.458, 0.8643], ["O", 0.4694, 0.8921, 0.8033], ["O", 0.3465, 0.6152, 0.802], ["O", 0.7258, 0.8256, 0.899], ["O", 0.2353, 0.4937, 0.6447], ["O", 0.7321, 0.1932, 0.4879], ["O", 0.9638, 0.9493, 0.7886], ["Zr", 0.6597, 0.6356, 0.9054], ["O", 0.8595, 0.4359, 0.7859], ["Zr", 0.5106, 0.6951, 0.7862], ["Zr", 0.6045, 0.3683, 0.7853], ["Zr", 0.2953, 0.4046, 0.8015], ["O", 0.8998, 0.8191, 0.6156], ["O", 0.4343, 0.3881, 0.7516], ["Zr", 0.7842, 0.5549, 0.736], ["O", 0.7314, 0.9523, 0.549], ["O", 0.3704, 0.8651, 0.9838], ["O", 0.2164, 0.3961, 0.7271], ["O", 0.1941, 0.9091, 0.8232], ["O", 0.4703, 0.5949, 0.6383], ["O", 0.8091, 0.6264, 0.8599], ["O", 0.9562, 0.4951, 0.7148], ["Al", 0.6637, 0.0834, 0.5193], ["Zr", 0.1193, 0.1203, 0.5263], ["O", 0.3882, 0.8678, 0.6855], ["Zr", 0.865, 0.8051, 0.8378], ["Zr", 0.2375, 0.9319, 0.89], ["O", 0.9227, 0.5623, 0.6197], ["O", 0.8147, 0.9943, 0.96], ["O", 0.1904, 0.8859, 0.619], ["O", 0.6239, 0.1506, 0.6526]]}, "definitions": "The barrier for holes is the channel's valence edge less the insulator's, and that for electrons is the insulator's conduction edge less the channel's. By our own rule, the glass's valence edge passes over one filled level for every 20 anions, which in oxides usually puts it 0.2 to 0.7 eV under the highest, and with nitrogen can put it further. Its conduction edge passes over up to as many empty levels that are spread over fewer than ten atoms.", "run_times": ["r²SCAN and HSE06 on the channel's crystal in our DFT code (8 atoms): 26 s on 16 vCPUs (Intel Xeon).", "melt, quench and vibrations of the glass with PET-MAD, 6 runs (103 atoms): 2,084 to 2,220 s each on 4 vCPUs (AMD EPYC).", "r²SCAN relaxation of the glass in our DFT code, 6 runs (103 atoms): 127 to 911 s each on 16 vCPUs (AMD EPYC, Intel Xeon).", "levels of the glass in our DFT code, once with HSE06 and twice with dielectric-dependent PBE0, 6 runs (103 atoms): 203 to 425 s each on 16 vCPUs (AMD EPYC, Intel Xeon).", "melt and quench of the insulator on the channel with PET-MAD, 10 runs (216 atoms): 634 to 1,511 s each on 16 vCPUs (AMD EPYC, Intel Xeon).", "r²SCAN relaxation of the stack in our DFT code, 10 runs (216 atoms): 93 to 169 s each on 16 vCPUs (AMD EPYC, Intel Xeon)."]}